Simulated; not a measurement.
{"formula": "Pt2AgAu", "space_group": "P4mm", "property": "relaxed structure and formation energy", "method": {"name": "r²SCAN", "program": "dft", "known_error": "On alloys and other crystals with few anions or none in our tests, it missed measured formation enthalpies by 0.05 eV per atom and volumes by 1.5% on average. Its competing phases and elements may have used any of our builds. Put on one zero, their energies agreed within 0.13 meV per atom in nine of ten, but about one magnetic run in fifty ended in another state."}, "notes": ["A learned potential took the relaxation's first steps, and DFT finished it. No distortion of lower symmetry was looked for, except any that an order of spins or orbitals brings, so the crystal may be unstable against one.", "The values with spin–orbit coupling rest on a further run, with no atom moved. All the others leave it out.", "The hull is built from a list of measured and predicted phases of these elements, in the same method. Most of those were relaxed by a learned potential and then loosely by DFT, which in a few left the potential's cell as it was.", "In our tests the cohesive energies of 22 transition metals missed by 0.4 eV per atom on average, and a compound carries its elements' errors in proportion.", "The states at the Fermi level are averaged over about 0.1 eV.", "A label such as Pt1 counts that element's sites, in the structure's order.", "The formation energy is relative to fcc Pt, fcc Ag and fcc Au."], "caution": "Some of these results are doubtful; see the notes after them.", "structure": {"cell": {"a": 2.8, "c": 8.288}, "sites": [["Pt", "1a", 0, 0, 0], ["Pt", "1b", 0.5, 0.5, 0.2365], ["Ag", "1a", 0, 0, 0.4872], ["Au", "1b", 0.5, 0.5, 0.7475]], "relaxed_in": "r²SCAN", "before_relaxation": {"source": "a calculated one from the Alexandria database", "space_group": "P4mm", "cell": {"a": 2.822, "c": 8.362}, "sites": [["Pt", "1a", 0, 0, 0], ["Pt", "1b", 0.5, 0.5, 0.2363], ["Ag", "1a", 0, 0, 0.4868], ["Au", "1b", 0.5, 0.5, 0.7483]]}}, "values": {"formation_energy_eV_per_atom": -0.006, "energy_above_hull_meV_per_atom": 41, "cohesive_energy_eV_per_atom": 4.42, "band_gap_eV": 0.0, "states_at_fermi_level_per_eV_per_atom": 0.78, "unenhanced_sommerfeld_coefficient_mJ_per_K2_per_mol_of_atoms": 1.84, "density_g_per_cm3": 17.77, "volume_Å3_per_atom": 16.24, "magnetic_order": "none", "formation_energy_with_spin_orbit_eV_per_atom": -0.01, "band_gap_with_spin_orbit_eV": 0.0, "states_at_fermi_level_with_spin_orbit_per_eV_per_atom": 0.61, "dimensions_of_bonding": 3, "is_polar": true, "nearest_neighbours_Å": {"Pt–Pt": 2.79, "Ag–Ag": 2.8, "Au–Au": 2.8}, "neighbours": {"Pt1": "8 Pt (4 at 2.79 and 4 at 2.80 Å) and 4 Au at 2.88 Å [cuboctahedron]", "Pt2": "8 Pt (4 at 2.79 and 4 at 2.80 Å) and 4 Ag at 2.87 Å [cuboctahedron]", "Ag": "4 Ag at 2.80 Å, 4 Pt at 2.87 Å and 4 Au at 2.93 Å [cuboctahedron]", "Au": "4 Au at 2.80 Å, 4 Pt at 2.88 Å and 4 Ag at 2.93 Å [cuboctahedron]"}, "lowest_mixture_of_other_formulas": [{"formula": "AgAu3", "space_group": "Pm-3m", "share_of_atoms": 0.333, "formation_energy_eV_per_atom": -0.06, "structure_is_from": "the Materials Project"}, {"formula": "PtAg", "space_group": "R-3m", "share_of_atoms": 0.333, "formation_energy_eV_per_atom": -0.082, "structure_is_from": "the Materials Project"}, {"formula": "Pt", "share_of_atoms": 0.333}], "energy_above_that_mixture_meV_per_atom": 41}, "notes_on_the_results": {"notes": ["Another structure of this formula, one from our own calculations in space group P2/m, lies 41 meV per atom below the crystal. That structure has a formation energy of −0.047 eV per atom and 16.2 Å³ per atom, and is listed with 4 atoms in its primitive cell. On its own mesh of k-points, that structure's gap is zero in r²SCAN.", "No lower state came from starting with parallel or opposed spins. The first, coarse run had moments, which died in the relaxation.", "Spin–orbit coupling's change in the states at the Fermi level is so large that it may come from a sharp peak in the density of states, and is then unreliable."]}, "run_times": {"relaxation_and_ground_state": ["The learned potential PET-MAD, first guess at the structure, which DFT may not use (4 atoms): 7 s on 4 vCPUs (AMD EPYC).", "r²SCAN single point, 12 runs: from 5 s (4 atoms, 486 k-points, light settings) to 22 s (8 atoms, 324 k-points, spin-polarised, light settings) on 4 vCPUs, summing to 2.0 min.", "r²SCAN single point (8 atoms, 300 k-points, spin-polarised, light settings): 17 s on 16 vCPUs (Intel Xeon).", "r²SCAN relaxation, 2 runs (4 atoms, 588 k-points, spin-polarised, 4 steps): 13 s each on 4 vCPUs (AMD EPYC).", "r²SCAN relaxation (4 atoms, 3,240 k-points, 5 steps): 13 s on 16 vCPUs (Intel Xeon).", "r²SCAN single point with band energies (4 atoms, 726 k-points, bands at 313 k-points): 13 s on 4 vCPUs (AMD EPYC).", "r²SCAN single point with density of states (4 atoms, 2,250 k-points): 18 s on 4 vCPUs (Intel Xeon).", "r²SCAN+SOC single point with density of states (4 atoms, 2,250 k-points): 31 s on 16 vCPUs (Intel Xeon).", "Together these used 29 vCPU-minutes."]}}